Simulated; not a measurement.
{"formula": "CrMn2Fe4", "space_group": "P1", "property": "plasma frequency and Fermi velocity", "method": {"name": "r²SCAN", "program": "The DFT code and BoltzTraP2 26.3.1", "known_error": "In our tests on 28 metals, its plasma frequencies missed the measured ones by 13% in the median and were mostly too high, most of all in the magnets Fe and FeSn, at 1.7 and 2.6 times the measured."}, "notes": ["BoltzTraP2 interpolated the bands from 4820 irreducible k-points. The sums over the Fermi surface are at 300 K, without spin–orbit coupling. The plasma frequency is Drude's, unscreened. All electrons are taken to have one mean free path λ, which isn't calculated. Correlations that make electrons heavier are left out.", "These are the figures of the magnetic order that is given, and can change much with that order.", "The remaining notes are on the crystal's structure and ground state.", "r²SCAN puts the magnetic metals Cr, Fe and Co too low in energy beside many of their compounds, so one that has been made can seem unstable, most of all where that element is among its competing phases.", "r²SCAN can give a metal moments that are too large, or that the real one lacks, and can choose the wrong order."], "caution": "The crystal's structure or ground state is in some doubt; see the notes after the results.", "structure": {"cell": {"a": 4.898, "b": 5.816, "c": 7.104, "alpha": 65.94, "beta": 75.44, "gamma": 72.09}, "sites": [["Cr", "1a", 0, 0, 0], ["Cr", "1a", 0.2855, 0.6443, 0.5715], ["Mn", "1a", 0.1396, 0.5696, 0.2906], ["Mn", "1a", 0.6922, 0.364, 0.4232], ["Mn", "1a", 0.8534, -0.0767, 0.7142], ["Mn", "1a", 0.8628, 0.431, 0.7115], ["Fe", "1a", 0.1454, 0.0818, 0.2845], ["Fe", "1a", 0.2983, 0.127, 0.5745], ["Fe", "1a", 0.4206, 0.2157, 0.8579], ["Fe", "1a", 0.4211, 0.7088, 0.8648], ["Fe", "1a", 0.574, 0.7926, 0.134], ["Fe", "1a", 0.5699, 0.2903, 0.131], ["Fe", "1a", 0.7023, 0.8748, 0.4177], ["Fe", "1a", 0.9936, 0.4928, 1.0103]], "relaxed_in": "r²SCAN", "starting_structure": "a calculated one from the Alexandria database"}, "values": {"plasma_frequency_eV": 2.84, "rms_fermi_velocity_1e5_m_per_s": 2.67, "resistivity_times_mean_free_path_1e-16_ohm_m2": 19.2, "lowest_plasma_frequency_eV": 2.4, "highest_plasma_frequency_eV": 3.1, "resistivity_times_mean_free_path_along_best_axis_1e-16_ohm_m2": 15.8, "resistivity_times_mean_free_path_along_worst_axis_1e-16_ohm_m2": 27.1, "spin_polarisation_of_current_percent": 58}, "ground_state": {"method": "r²SCAN", "program": "dft", "energy_above_hull_meV_per_atom": 85, "magnetic_order": "ferrimagnetic"}, "notes_on_the_results": {"notes": ["The plasma frequency is 3.10 eV at 10° from c, 2.96 at 24° from [11−1] and 2.40 at 11° from [1−10], with a root mean square of 2.84.", "The resistivity times λ is 15.8 × 10⁻¹⁶ Ω m² at 6° from [111], 17.8 at 11° from [01−1] and 27.1 at 21° from the normal to the bc plane, with a harmonic mean of 19.2.", "The mean plasma frequency is 2.52 eV for the majority spin and 1.30 eV for the minority spin, which add in squares. In these sums the two spins have 0.20 and 0.34 states per eV and atom, with root-mean-square velocities of 3.88 and 1.54 × 10⁵ m/s. With one relaxation time, the current's spin polarisation is 58%, in favour of the majority spin.", "The remaining notes are on the crystal's structure and ground state.", "The crystal's relaxation moved far from the starting structure."]}, "run_times": {"this_property": ["r²SCAN single point with band energies, 32 runs (14 atoms, 540 k-points, spin-polarised): from 2.1 min to 7.0 min (both of those: bands at 302 k-points) on 16 vCPUs, summing to 1.9 h.", "BoltzTraP2, band interpolation and Boltzmann transport, 3 runs (14 atoms): from 6 s (17 bands, 244 irreducible k-points) to 17 s (18 bands, 1,711 irreducible k-points) on 4 vCPUs (Intel Xeon), summing to 30 s.", "BoltzTraP2, band interpolation and Boltzmann transport (14 atoms, 18 bands, 4,820 irreducible k-points): 58 s on 32 vCPUs (AMD EPYC).", "Together these used 32 vCPU-hours."]}}